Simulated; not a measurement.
{"formula": "ZnIn2SnO6", "space_group": "R3", "property": "barrier to an ion's migration", "of": {"ion": "Zn", "charge": 2, "mechanism": "vacancy", "path": "the easiest"}, "method": {"name": "HSE06 in a supercell, on paths from nudged elastic bands in the learned potential PET-MAD", "program": "The DFT code, with UPET 0.3.1 and ASE 3.30 for the paths", "known_error": ""}, "notes": ["The barrier is the least energy, above the lowest form of one isolated vacancy, at which the hops that were found join into an endless path. The energy to make the vacancy, its binding to other defects, and zero-point motion are left out.", "The supercell has 80 atoms and repeats every 10.8 Å, with the crystal's lattice held. The vacancy is made by removing Zn²⁺, against a uniform background charge, so no polaron goes with it. The lattice is r²SCAN's, and HSE06's own could give another barrier. The potential has no notion of charge, so its own energies may be those of another charge.", "The potential's own figures and the size corrections come from structures that the learned potential PET-MAD relaxed and DFT didn't. The potential was trained on r²SCAN, and has no notion of charge.", "Each energy has its own size correction, for the strain between the defect and its periodic copies, which the potential finds in a cell of 320 atoms. By a sum over point charges, the charge's interaction with its copies makes the barrier too high by about 1.9 eV divided by the static permittivity, which wasn't calculated.", "HSE06 samples the supercell's whole zone with one special k-point.", "The search follows a limited number of forms and hops, and can miss a lower path.", "Fixed settings of the search for hops, unless a run says otherwise: BFGS relaxes the defect's forms to 0.015 eV/Å or for 150 steps, whichever comes first. Each hop is first relaxed halfway along, in up to 5 of the roomiest ways past the atoms in between. Only hops that may bear on a barrier, and a few more, get a band, by one of those ways. Another way gets one only if its middle lies below that band's top, so a lower way can be missed. A band starts with 5 to 9 images between its ends, and has springs of 1 eV/Å² and the improved tangent. FIRE moves it to 0.3 eV/Å or for 25 steps, and then, with its top image climbing and looser limits for the others, to 0.04 eV/Å or for 80 steps. A band that passes a resting place is split there. A top image that hasn't settled is then moved on its own, by BFGS. A hop is given up if its ends relax to other places, if over 0.12 eV/Å is left on its top image, or if an atom jumps over 2.2 Å between images. In a larger cell BFGS relaxes each form and saddle to 0.01 eV/Å or for 110 steps, with a saddle kept from moving along its unstable mode, or along its band if none is found. It counts as lost there if its fastest atom's distance to one of its 4 nearest neighbours changes by over 0.3 Å. Any band still running 120 minutes into the search is stopped, and so is any relaxation at 180 minutes.", "Fixed settings of the denser bands in PET-MAD: up to 12 hops that still have no saddle, and may decide the easiest path or the barrier that was asked for, get such bands from two starts, and keep the lower. Those have 7 to 35 images between their ends, whatever number the run has set, and springs of 5 eV/Å². FIRE moves them whole for up to 250 steps, and only then do their top images climb, by BFGS. They are given up 220 minutes into the search, and in this potential the search's other two limits on time are 180 minutes longer than usual.", "Fixed settings of DFT's correction of a hop: it takes up to 10 quasi-Newton steps, which start from the potential's force constants and move no atom over 0.2 Å. They end once the next is predicted to change the energy by under 0.02 eV, or 0.06 after the last that is allowed, and that change is added. A saddle whose first forces reach 0.15 eV/Å (rms) is also tested by a step off it, if any step is left. HSE06 takes its own such steps after the semilocal functional's, from that one's geometry and force constants wherever it has settled the cell.", "The values leave out spin–orbit coupling.", "The remaining notes are on the crystal's structure and ground state.", "The gap of an oxide of Zn, Cd, In or tetravalent Sn in r²SCAN is often half the real one."], "caution": "Some of these results are doubtful; see the notes after them.", "structure": {"cell": {"a": 5.398, "c": 14.326}, "sites": [["Zn", "3a", 0, 0, 0], ["In", "3a", 0, 0, 0.2199], ["In", "3a", 0, 0, 0.7235], ["Sn", "3a", 0, 0, 0.5121], ["O", "9b", 0.012, 0.7118, 0.6112], ["O", "9b", 0.0198, 0.3137, 0.1135]], "relaxed_in": "r²SCAN", "starting_structure": "a calculated one from the Alexandria database"}, "values": {"barrier_eV": 3.36, "path_crosses_the_crystal": "in the ab plane", "hops_calculated_in_DFT": [{"between": "two Zn sites", "length_Å": 5.4, "direction": "along a", "saddle_above_the_lowest_form_eV": 3.36}], "neighbours_of_the_moving_ion": {"at_the_limiting_saddle": "4 O at 1.88 to 2.20 Å and 3 In at 2.56 to 2.98 Å", "nearest_other_atom_there": "O at 2.68 Å", "nearest_O_there_had_they_not_moved": "1.80 to 2.42 Å", "nearest_O_when_it_is_on_its_lattice_site": "6 at 2.03 to 2.31 Å"}, "size_correction_in_the_barrier_eV": -0.11, "by_the_learned_potential_alone": {"barrier_eV": 3.6, "energies_along_the_limiting_hop_without_size_correction_eV": [0.0, 0.78, 1.82, 3.09, 3.65, 3.62, 3.71, 3.29, 2.12, 0.89, 0.0], "limiting_hop_bows_by_Å": 1.5}}, "ground_state": {"method": "r²SCAN", "program": "dft", "energy_above_hull_meV_per_atom": 40, "magnetic_order": "none"}, "notes_on_the_results": {"notes": ["In the potential, and before any correction for the cell's size, the limiting hop has a resting place on the way, 0.09 eV below the saddle.", "For comparison, r²SCAN by the DFT code puts the limiting saddle 3.44 eV above the same form of the vacancy, with the same correction for the cell's size, where HSE06 has 3.36.", "On the vacancy as r²SCAN had relaxed it, HSE06 found forces of 0.14 eV/Å (rms), and took 1 step, which moved atoms by up to 0.03 Å. On the saddle as r²SCAN had relaxed it, HSE06 found forces of 0.15 eV/Å (rms), and took 1 step, which moved atoms by up to 0.05 Å.", "Of 3 candidate hops, the potential has a finished band for 2. The search dropped 1 of the 3 beforehand, for lying over about 5 eV halfway or for sliding to another resting place. With no correction for the cell's size, it has the limiting hop's top at 3.71 eV. The lowest hop that this calculation left to the potential is one of 7.85 Å along ⟨2 −2 1⟩, with its top at 5.86 eV by a path that bows 3.2 Å.", "The limiting hop has another hump, at 3.65 eV in the potential, which DFT didn't calculate, so the barrier may be higher.", "HSE06's barrier was sought only for the easiest path. In the semilocal functional, the easiest path takes 3.44 eV, and joining hops into one network in all three directions takes 5.79 eV, by a calculation that rests partly on structures which only the potential relaxed. The search tries no hop longer than 8.3 Å, and the 5.79 eV hop is nearly that long, so it may have missed a lower path. As the potential relaxes it, the path of the 5.79 eV hop bows 3.2 Å, so there may be other ways between its ends, which weren't followed.", "The potential's own barrier is rough, as any over 3 eV is, since a potential learns few cells that are so squeezed.", "In the supercell the potential has 3.71 eV for the saddle that limits its own easiest path, and on the same structures, with no atom moved, a second potential, PET-OMat, has 3.63 eV."]}, "run_times": {"this_property": ["HSE06 single point, 6 runs: from 11 s (10 atoms, 50 k-points) to 50 s (79 atoms, 1 k-point, charged cell) on 16 vCPUs (AMD EPYC), summing to 4.1 min.", "r²SCAN single point, 6 runs: from 5 s (10 atoms, 50 k-points) to 21 s (79 atoms, 1 k-point, charged cell) on 4 vCPUs (AMD EPYC), summing to 90 s.", "The learned potential PET-MAD, relaxations and nudged elastic bands for a vacancy's hops, then single points of the smaller cell in PET-OMat (79 atoms, at least 2 paths, minima and saddles relaxed again with 319 atoms): 23 min on 16 vCPUs (AMD EPYC).", "The learned potential PET-MAD, finite-difference Hessian to precondition DFT's steps, 2 runs (79 atoms): 81 to 82 s each on 4 vCPUs (AMD EPYC).", "Together these used 7.4 vCPU-hours."]}}